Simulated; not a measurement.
{"formula": "VS3O9", "space_group": "Cc", "property": "piezoelectric response", "method": {"name": "r²SCAN+U (U = 1 eV on V), from the Berry phases and stresses of strained cells, the Born charges and the vibrations at Γ, at 0 K, with those charges from Berry phases, and with the electronic permittivity in HSE06, in its magnetic order and averaged over that order's domains", "program": "dft", "known_error": "In our tests of r²SCAN on three crystals like wurtzite, d₃₃ was 2 to 20% from the measured one, and a soft crystal's coefficients, or those whose electrons' and atoms' parts largely cancel, can be much further off; none of those tests was on a magnet."}, "notes": ["Perturbation theory here doesn't take r²SCAN with spin, so the electronic permittivity, on which k² and g rest in part, is HSE06's. In our tests HSE06's electronic permittivity was 5% below the measured one in MnO, and 7 to 25% below PBEsol+U's in four oxides.", "The coefficients are the independent ones of one structural domain, in Voigt's notation, with x along a and y in the plane of a and b. e is for a held strain, and d for a free crystal. Both change sign in the inverted crystal.", "The remaining notes are on the crystal's structure and ground state.", "In our tests on oxides, the gap in r²SCAN with a U missed measured ones by 0.5 eV on average, and was about as often too wide as too narrow.", "r²SCAN+U can choose the wrong magnetic order, or give one to a crystal that really has none."], "caution": "Some of these results are doubtful; see the notes after them.", "values": {"largest_longitudinal_e_C_per_m2": 0.49, "largest_longitudinal_d_pC_per_N": null, "largest_shear_d_pC_per_N": null, "size_of_hydrostatic_d_pC_per_N": 12.0, "largest_longitudinal_g_mV_m_per_N": null, "largest_thickness_coupling_k2_percent": 3.6, "largest_shear_thickness_coupling_k2_percent": null, "largest_clamped_film_e31f_C_per_m2": 0.59, "largest_harvesting_figure_GPa": null, "e_C_per_m2": {"e11": -0.27, "e12": -0.21, "e13": -0.23, "e15": -0.04, "e24": -0.25, "e26": -0.42, "e31": 0.29, "e32": 0.62, "e33": 0.27, "e35": -0.08}, "d_pC_per_N": null, "elastic_constants_GPa": {"C11": 57.8, "C12": 39.9, "C13": 21.2, "C22": 72.0, "C23": 40.7, "C33": 31.4, "C44": 15.0, "C55": 22.2, "C66": 18.0, "C15": 2.7, "C25": 0.3, "C35": -2.4, "C46": -5.6}}, "structure": {"cell": {"a": 13.334, "b": 6.692, "c": 9.607, "beta": 123.07}, "sites": [["V", "4a", 0, 0.2041, 0], ["S", "4a", 0.0455, 0.3383, 0.69], ["S", "4a", 0.2701, 0.0141, 0.7723], ["S", "4a", 0.3598, 0.3688, 0.7019], ["O", "4a", 0.0391, 0.3175, 0.8369], ["O", "4a", 0.0508, 0.4529, 0.1471], ["O", "4a", 0.1562, 0.0227, 0.1167], ["O", "4a", 0.2646, 0.1447, 0.8861], ["O", "4a", 0.2402, 0.4299, 0.5831], ["O", "4a", 0.3333, 0.1731, 0.3425], ["O", "4a", 0.3556, 0.123, 0.7208], ["O", "4a", 0.4132, 0.4431, 0.8709], ["O", "4a", 0.4462, 0.388, 0.6548]], "relaxed_in": "r²SCAN+U (U = 1 eV on V)", "starting_structure": "a calculated one from the Alexandria database"}, "ground_state": {"method": "r²SCAN+U", "program": "dft", "energy_above_hull_meV_per_atom": 89, "magnetic_order": "antiferromagnetic"}, "notes_on_the_results": {"notes": ["For one entry of the Born tensor of the site O2, r²SCAN+U gives 3.71 e and HSE06 gives 9.27 e. So large a difference is rare in our runs, and either calculation's Born charges may be far off, as may any figure that rests on them.", "The longitudinal e is largest in size along (x, y, z) = (−0.69, −0.69, 0.22), at +0.49 C/m². Of that, +0.03 comes from the electrons with the atoms held, and +0.46 from the atoms' shifts.", "A plate's most nearly longitudinal thickness vibration has a coupling k² of up to 3.6%, with the plate's normal along (x, y, z) = (0.70, 0.70, 0.13). Along it, the static permittivity with the cell held is 8.3, and the stiffness against stretching is 69 GPa. A shear thickness vibration's k² is too unsure to count as a result, since a small error in the forces would change it by more than a quarter.", "In a film that its substrate holds in the plane, the transverse coefficient e₃₁,f, which is the charge on its faces for a stretch in the plane, is up to 0.59 C/m² in size, with the film's normal along (x, y, z) = (0.45, 0.70, 0.55). With that normal, e₃₁,f is +0.59 C/m² for a stretch along (x, y, z) = (−0.62, 0.69, −0.38), against −0.02 for one across that. Of the +0.59, +0.06 comes from the electrons with the atoms held, and +0.53 from the atoms' shifts, to which the vibration at 40 cm⁻¹ (73% O and 23% S, by kinetic energy) gives +0.36. Its square over the permittivity is too unsure to count as a result, since a small error in the forces would change that by more than a quarter.", "The strain coefficients d are too unsure to count one by one, since together they would change by more than a quarter with C₁₁, C₂₂, … C₆₆ each 1 GPa stiffer and the vibrations stiffer by their likely error. Most of that change comes from the vibrations, the lowest of which is at 40 cm⁻¹. So stiffened, the largest longitudinal d would be 9.0 pC/N, a plate's largest voltage coefficient g would be 139 mV m/N and the largest shear coefficient would be 23.2 pC/N. The hydrostatic coefficient, which is the polarisation that an equal pressure on all sides gives, is less sensitive, and is 12.0 pC/N in size.", "Those oversensitive figures came out as follows: the shear k² 18.4%, e₃₁,f²/ε 5.0 GPa, the largest longitudinal d 17.4 pC/N, a plate's largest g 233.0 mV m/N and the largest shear coefficient 43.5 pC/N.", "For comparison, the crystal was relaxed again and calculated wholly in PBEsol, with a U of 2.4 eV on V. Its volume there is 0.9% larger. Its gap on the k-mesh is then 1.05 eV. That gives a largest longitudinal e of 0.44 C/m² and d of 29.3 pC/N, though a small error in the forces would change that d by more than a quarter. That relaxation, and any run in PBEsol with phonons or Berry phases, count in this record's times, but not in its values."]}, "run_times": {"this_property": ["r²SCAN+U finite-difference Γ-point phonons with their ground state (52 atoms, 48 k-points, spin-polarised): 4.2 h on 16 vCPUs (Intel Xeon).", "r²SCAN+U single point with Berry-phase polarisation, 170 runs (52 atoms, spin-polarised): from 78 s (60 k-points) to 11 min (75 k-points) on 16 vCPUs, summing to 11 h.", "HSE06 single point (52 atoms, 12 k-points, spin-polarised): 3.6 min on 16 vCPUs (Intel Xeon).", "HSE06 DFPT permittivity and Born charges with their ground state (52 atoms, 12 k-points, further k-points of its own for the field's response, spin-polarised): 37 min on 32 vCPUs (Intel Xeon).", "PBEsol+U single point, 2 runs (52 atoms, spin-polarised): 32 s (60 k-points) and 40 s (18 k-points) on 16 vCPUs.", "PBEsol+U relaxation (52 atoms, 18 k-points, spin-polarised, 11 steps): 92 s on 16 vCPUs (Intel Xeon).", "PBEsol+U single point with band energies, 2 runs (52 atoms, 60 k-points, spin-polarised): 2.8 min (bands at 60 k-points) and 4.2 min (bands at 77 k-points) on 16 vCPUs (Intel Xeon).", "PBEsol+U DFPT Γ-point phonons, permittivity and Born charges with their ground state (52 atoms, 40 k-points, further k-points of its own for the field's response, spin-polarised): 3.4 h on 16 vCPUs (Intel Xeon).", "PBEsol+U single point with Berry-phase polarisation, 13 runs (52 atoms, 60 k-points, spin-polarised): 52 s to 2.8 min each on 16 vCPUs, summing to 19 min.", "Together these used 322 vCPU-hours."]}}